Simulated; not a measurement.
{"formula": "TiMn2Al5", "space_group": "I4/mmm", "property": "relaxed structure and formation energy", "method": {"name": "r²SCAN", "program": "dft", "known_error": "On magnetic metals in our tests, it missed measured formation enthalpies by 0.08 eV per atom and volumes by 2% on average. Its competing phases and elements may have used one too. Put on one zero, their energies agreed within 0.13 meV per atom in nine of ten, but about one magnetic run in fifty ended in another state."}, "notes": ["A learned potential took the relaxation's first steps, and DFT finished it. No distortion of lower symmetry was looked for, except any that an order of spins or orbitals brings, so the crystal may be unstable against one.", "The hull is built from a list of measured and predicted phases of these elements, in the same method. Most of those were relaxed by a learned potential and then loosely by DFT, which in a few left the potential's cell as it was.", "In our tests the cohesive energies of 22 transition metals missed by 0.4 eV per atom on average, and a compound carries its elements' errors in proportion.", "The states at the Fermi level are averaged over about 0.1 eV.", "A label such as Al1 counts that element's sites, in the structure's order.", "The formation energy is relative to ω-Ti (lower in r²SCAN than its usual form), antiferromagnetic δ-Mn (lower in r²SCAN than its usual form) and fcc Al.", "Our list of phases has no other structure of this formula, so none was compared.", "r²SCAN can give a metal moments that are too large, or that the real one lacks, and can choose the wrong order."], "values": {"formation_energy_eV_per_atom": -0.39, "energy_above_hull_meV_per_atom": 0, "cohesive_energy_eV_per_atom": 4.03, "band_gap_eV": 0.0, "states_at_fermi_level_per_eV_per_atom": 0.28, "unenhanced_sommerfeld_coefficient_mJ_per_K2_per_mol_of_atoms": 0.65, "density_g_per_cm3": 4.18, "volume_Å3_per_atom": 14.54, "magnetic_order": "ferromagnetic", "kind_of_order_is_decided_in_this_method": true, "net_moment_μB_per_formula_unit": 5.56, "dimensions_of_bonding": 3, "is_polar": false, "nearest_neighbours_Å": {"Mn–Al": 2.57, "Ti–Al": 2.75}, "neighbours": {"Ti": "12 Al (4 at 2.75 and 8 at 2.83 Å) [cuboctahedron]", "Mn": "8 Al (4 at 2.57 and 4 at 2.70 Å) and 4 Mn at 2.76 Å [cuboctahedron]", "Al1": "4 Ti at 2.75 Å and 8 Al at 2.83 Å [cuboctahedron]", "Al2": "4 Mn (2 at 2.57 and 2 at 2.70 Å), 6 Al (4 at 2.75 and 2 at 2.83 Å) and 2 Ti at 2.83 Å [cuboctahedron]"}, "shortest_distances_of_other_pairs_Å": {"Ti–Mn": 3.74, "Ti–Ti": 3.89}, "lowest_mixture_of_other_formulas": [{"formula": "MnAl", "space_group": "P4/mmm", "share_of_atoms": 0.5, "formation_energy_eV_per_atom": -0.324, "structure_is_from": "the Materials Project"}, {"formula": "TiAl3", "space_group": "I4/mmm", "share_of_atoms": 0.5, "formation_energy_eV_per_atom": -0.44}], "energy_above_that_mixture_meV_per_atom": -8}, "structure": {"cell": {"a": 3.894, "c": 15.34}, "sites": [["Ti", "2a", 0, 0, 0], ["Mn", "4e", 0, 0, 0.2437], ["Al", "2b", 0, 0, 0.5], ["Al", "8g", 0, 0.5, 0.1342]], "relaxed_in": "r²SCAN", "before_relaxation": {"source": "a calculated one from the Open Quantum Materials Database", "space_group": "I4/mmm", "cell": {"a": 3.886, "c": 15.298}, "sites": [["Ti", "2a", 0, 0, 0], ["Mn", "4e", 0, 0, 0.2445], ["Al", "2b", 0, 0, 0.5], ["Al", "8g", 0, 0.5, 0.1368]]}}, "notes_on_the_results": {"notes": ["The relaxed crystal is itself among the listed phases, one from OQMD.", "Its electrons could fill whole bands, but these overlap the next by at least 1.56 eV."]}, "run_times": {"relaxation_and_ground_state": ["The learned potential PET-OMat, first guess at the structure, which DFT may not use (8 atoms): 6 s on 4 vCPUs (AMD EPYC).", "r²SCAN single point, 11 runs: from 7 s (8 atoms, 392 k-points, spin-polarised, light settings) to 22 s (16 atoms, 196 k-points, spin-polarised, light settings) on 4 vCPUs (AMD EPYC), summing to 2.5 min.", "r²SCAN single point, 9 runs (spin-polarised): from 9 s (16 atoms, 200 k-points, light settings) to 26 s (16 atoms, 400 k-points) on 16 vCPUs (AMD EPYC), summing to 2.6 min.", "r²SCAN relaxation, 3 runs (spin-polarised): from 11 s (8 atoms, 400 k-points, 7 steps) to 24 s (16 atoms, 392 k-points, 7 steps) on 16 vCPUs (AMD EPYC), summing to 58 s.", "r²SCAN single point with band energies (8 atoms, 784 k-points, bands at 172 k-points, spin-polarised): 14 s on 16 vCPUs (AMD EPYC).", "Together these used 72 vCPU-minutes."]}}